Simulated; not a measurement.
{"formula": "NpMoO4(OH)2", "space_group": "P-1", "property": "electric field gradients and quadrupole couplings", "method": {"name": "r²SCAN+U (U = 1 eV on Np and 2.7 eV on Mo)", "program": "dft", "known_error": "In our tests on 74 crystals, none a known magnet or with a U, 83 quadrupole couplings lay typically 10% from the measured ones, but small ones can be far off, and in four salts with nearly degenerate d orbitals Fe's Mössbauer splittings were mostly 1.6 to 3 times too large."}, "notes": ["The gradients are for atoms at rest. Vzz is the tensor's principal value of largest size. A coupling is the size of eQVzz/h, for the isotope's tabulated quadrupole moment Q (Stone, IAEA, INDC(NDS)-0833, 2021). A site's number counts its element's sites in the structure's order.", "Spin–orbit coupling is left out, which can move the gradients at and beside Np. In our tests it moved some heavy elements' by next to nothing, and Bi's in Bi₂Se₃ by over half.", "The gradients are those of the magnetic state, whose order, uneven filling of the orbitals or slight distortion can give a site a gradient or an asymmetry that the structure's symmetry forbids. Where it makes a site's atoms differ, the largest is given. An NQR line leaves out the hyperfine field of that order, which would split it.", "Our tests had no ²H. Where water or a CH₃, NH₃ or NH₄ group turns, a measured coupling is an average, and can be far smaller.", "The remaining notes are on the crystal's structure and ground state.", "The ground state's moments on neptunium are the spins alone, without the orbital moments that spin–orbit coupling brings. The real moments on neptunium, and their order, may be quite different, or they may vanish.", "The gap in r²SCAN+U may be too narrow, but a U on Mo or W can also open a gap in a crystal that is really a metal.", "r²SCAN+U can choose the wrong magnetic order, or give one to a crystal that really has none."], "caution": "Some of these results are doubtful; see the notes after them.", "structure": {"cell": {"a": 4.866, "b": 5.358, "c": 5.685, "alpha": 63.55, "beta": 65.24, "gamma": 62.2}, "sites": [["Np", "1a", 0, 0, 0], ["Mo", "1h", 0.5, 0.5, 0.5], ["O", "2i", 0.1378, 0.4139, 0.7361], ["O", "2i", 0.2357, 0.8781, 0.2577], ["O", "2i", 0.45, 0.7339, 0.7315], ["H", "2i", 0.3403, 0.2947, 0.2623]], "relaxed_in": "r²SCAN+U (U = 1 eV on Np and 2.7 eV on Mo)", "starting_structure": "a calculated one from the Alexandria database"}, "values": {"sites": {"Np": {"Vzz_1e21_V_per_m2": null}, "Mo": {"Vzz_1e21_V_per_m2": -19.6, "asymmetry": 0.27, "isotope": "95Mo", "quadrupole_coupling_size_MHz": 10.4, "highest_NQR_line_MHz": 3.08}, "O1": {"Vzz_1e21_V_per_m2": -2.07, "asymmetry": 0.97, "isotope": "17O", "quadrupole_coupling_size_MHz": 1.28, "highest_NQR_line_MHz": 0.341}, "O2": {"Vzz_1e21_V_per_m2": 4.7, "asymmetry": 0.44, "Vzz_axis": "at 16° to its shortest bond (to Np)", "isotope": "17O", "quadrupole_coupling_size_MHz": 2.91, "highest_NQR_line_MHz": 0.843}, "O3": {"Vzz_1e21_V_per_m2": 10.7, "asymmetry": 0.86, "Vzz_axis": "towards a neighbouring H", "isotope": "17O", "quadrupole_coupling_size_MHz": 6.59, "highest_NQR_line_MHz": 1.78}, "H": {"Vzz_1e21_V_per_m2": 3.94, "asymmetry": 0.07, "isotope": "2H", "quadrupole_coupling_size_MHz": 0.272, "highest_NQR_line_MHz": 0.209}}}, "ground_state": {"method": "r²SCAN+U", "program": "dft", "energy_above_hull_meV_per_atom": 91, "magnetic_order": "ferromagnetic"}, "notes_on_the_results": {"notes": ["In 10²¹ V/m², Vzz comes out as +21.7 (asymmetry 0.46) at Np. That isn't given as a value, since the f shell may be partly filled, and this calculation can't be relied on for which of its orbitals are filled.", "By Löwdin's projections, O1's p orbital along the axis of Vzz holds 1.62 electrons, and the two across it 1.59 each on average; O2's p orbital along the axis of Vzz holds 1.48 electrons, and the two across it 1.62 each on average; O3's p orbital along the axis of Vzz holds 1.50 electrons, and the two across it 1.75 each on average. These counts move charge from anions to cations, so they compare only between sites with like neighbours, and to about 0.03 electron. In our tests such counts followed large changes of a gradient, but not always those of about 10%.", "Where the asymmetry is near 1, Vzz's sign and axis say little.", "The remaining notes are on the crystal's structure and ground state.", "The electrons with a U may settle in several states, and this is the lowest that a search found in this cell."]}, "run_times": {"this_property": ["r²SCAN+U single point with electric field gradients (10 atoms, 432 k-points, spin-polarised): 54 s on 16 vCPUs (Intel Xeon).", "r²SCAN+U single point (10 atoms, 432 k-points, spin-polarised): 58 s on 16 vCPUs (Intel Xeon).", "Together these used 30 vCPU-minutes."]}}